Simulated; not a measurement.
{"formula": "Na3Bi(BO3)(PO4)", "space_group": "P2_1/m", "property": "orbital make-up of the electronic states", "method": {"name": "r²SCAN, with Löwdin's projections of the states", "program": "our DFT code", "known_error": "In our tests on 61 crystals, our DFT code and VASP agreed within 0.05 eV on a centre and 1 point on a share nine times in ten, but another choice of orbitals often changes a share by 10 to 60% of itself, and typically moves a centre by 0.1 eV, or by 0.3 for an early metal's d and 0.7 for a metal's p."}, "notes": ["Our DFT code projects the states on free atoms' orbitals, made orthogonal by Löwdin's method, and our own script averages over energy, so counts and shares are approximate.", "A shell's centre is the mean energy of the middle 80% of its filled states, over all its element's atoms, and its marks are the means around their 10% and 90% points. Its count includes its share of the bonds, so a formally empty shell has one too.", "What a shell has below the lowest energy that is counted, as in the 2s bands of N, O and F, is left out, so its count can be short.", "Energies are from the valence-band top, and states are counted down to −12 eV, or −17 for Bi 6s. A shell may have gaps between its marks, so its centre is a mean and needn't be a level. Weight in a distant band can pull a mark far out, and the centre too.", "The shares of the highest filled and the lowest empty state are means over any states that are degenerate with them. Those within 0.3 eV can differ, since a flatter band nearby can outweigh that state.", "The rest of the states lies in shells that aren't named, such as most elements' outer s, or in no orbital, as between the atoms. Most metals' empty p shells aren't projected on, so their neighbours' counts and shares take in part of that weight.", "These states are calculated without spin–orbit coupling, which would split Bi 6p.", "The remaining notes are on the crystal's structure and ground state.", "With spin–orbit coupling a gap in r²SCAN is usually too narrow, so it needn't be nearer the real one than the gap without."], "values": {"filled_shells": {"Bi 6s": {"electrons_per_atom": 1.8, "centre_eV": -8.07, "lower_mark_eV": -10.1, "upper_mark_eV": -0.7}, "Bi 6p": {"electrons_per_atom": 1.3, "centre_eV": -3.9, "lower_mark_eV": -6.6, "upper_mark_eV": -1.0}, "B 2p": {"electrons_per_atom": 1.1, "centre_eV": -3.77, "lower_mark_eV": -4.8, "upper_mark_eV": -2.6}, "P 3p": {"electrons_per_atom": 1.1, "centre_eV": -5.29, "lower_mark_eV": -6.1, "upper_mark_eV": -3.4}, "O 2p": {"electrons_per_atom": 5.1, "centre_eV": -2.74, "lower_mark_eV": -5.8, "upper_mark_eV": -0.6}}, "shares_within_0.3_eV_of_the_valence_band_top_percent": {"O 2p": 87, "Bi 6s": 8, "Bi 6p": 2, "the rest": 3}, "shares_within_0.3_eV_of_the_conduction_band_bottom_percent": {"Bi 6p": 61, "O 2p": 15, "P 3p": 1, "B 2p": 1, "Bi 6s": 1, "the rest": 22}, "shares_of_the_highest_filled_state_percent": {"O 2p": 88, "Bi 6s": 8, "Bi 6p": 1, "the rest": 3}, "shares_of_the_lowest_empty_state_percent": {"Bi 6p": 59, "O 2p": 15, "P 3p": 2, "B 2p": 1, "the rest": 23}}, "structure": {"cell": {"a": 5.298, "b": 6.982, "c": 9.335, "beta": 91.81}, "sites": [["Na", "2e", 0.2319, 0.25, 0.4397], ["Na", "4f", 0.2489, 0.5084, 0.7356], ["Bi", "2e", 0.7728, 0.25, 0.8592], ["B", "2e", 0.7438, 0.25, 0.5721], ["P", "2e", 0.2792, 0.25, 0.103], ["O", "2e", 0.208, 0.25, 0.9398], ["O", "2e", 0.5261, 0.25, 0.6539], ["O", "2e", 0.5657, 0.25, 0.1211], ["O", "2e", 0.7423, 0.25, 0.4294], ["O", "2e", 0.97, 0.25, 0.6562], ["O", "4f", 0.1637, 0.0753, 0.1798]], "relaxed_in": "r²SCAN", "starting_structure": "a calculated one from the Materials Project"}, "ground_state": {"method": "r²SCAN", "program": "our DFT code", "energy_above_hull_meV_per_atom": 28, "magnetic_order": "none"}, "notes_on_the_results": {"notes": ["The remaining notes are on the crystal's structure and ground state.", "Without spin–orbit coupling, a wide gap in r²SCAN of an oxide of Bi is typically within about 10% of the measured edge of absorption."]}, "run_times": {"this_property": ["Our DFT code, r²SCAN single point with density of states (26 atoms, 60 k-points, 528-point k-mesh for the density of states): 62 s on 16 vCPUs (Intel Xeon)."]}}